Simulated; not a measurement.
{"formula": "BaSr2Zn2Ga2", "space_group": "R-3m", "property": "electric field gradients and quadrupole couplings", "method": {"name": "r²SCAN+rVV10", "program": "dft", "known_error": "In our tests on 74 crystals, none a known magnet or with a U, 83 quadrupole couplings lay typically 10% from the measured ones, but small ones can be far off, and in four salts with nearly degenerate d orbitals Fe's Mössbauer splittings were mostly 1.6 to 3 times too large."}, "notes": ["The gradients are for atoms at rest. Vzz is the tensor's principal value of largest size. A coupling is the size of eQVzz/h, for the isotope's tabulated quadrupole moment Q (Stone, IAEA, INDC(NDS)-0833, 2021).", "The gradients are those of the magnetic state, whose order, uneven filling of the orbitals or slight distortion can give a site a gradient or an asymmetry that the structure's symmetry forbids. Where it makes a site's atoms differ, the largest is given. An NQR line leaves out the hyperfine field of that order, which would split it."], "caution": "Some of these results are doubtful; see the notes after them.", "structure": {"cell": {"a": 4.45, "c": 38.546}, "sites": [["Ba", "3a", 0, 0, 0], ["Sr", "6c", 0, 0, 0.1175], ["Zn", "6c", 0, 0, 0.3975], ["Ga", "6c", 0, 0, 0.2688]], "relaxed_in": "r²SCAN+rVV10", "starting_structure": "a calculated one from the Alexandria database"}, "values": {"sites": {"Ba": {"Vzz_1e21_V_per_m2": -9.76, "asymmetry": 0.0, "isotope": "137Ba", "quadrupole_coupling_size_MHz": 55.7, "highest_NQR_line_MHz": 27.9}, "Sr": {"Vzz_1e21_V_per_m2": 2.33, "asymmetry": 0.0, "isotope": "87Sr", "quadrupole_coupling_size_MHz": 17.2, "highest_NQR_line_MHz": 2.87}, "Zn": {"Vzz_1e21_V_per_m2": 8.17, "asymmetry": 0.0, "isotope": "67Zn", "quadrupole_coupling_size_MHz": 24.1, "highest_NQR_line_MHz": 7.23}, "Ga": {"Vzz_1e21_V_per_m2": 1.96, "asymmetry": 0.0, "Vzz_axis": "along c", "isotope": "69Ga", "quadrupole_coupling_size_MHz": 8.11, "highest_NQR_line_MHz": 4.05}}}, "ground_state": {"method": "r²SCAN+rVV10", "program": "dft", "energy_above_hull_meV_per_atom": 31, "magnetic_order": "ferromagnetic", "kind_of_order_is_decided_in_this_method": false}, "notes_on_the_results": {"notes": ["At Ga, a coarser mesh of k-points changes the gradient by 14%.", "By Löwdin's projections, Ga's p orbital along the axis of Vzz holds 1.01 electrons, and the two across it 0.98 each on average. These counts move charge from anions to cations, so they compare only between sites with like neighbours, and to about 0.03 electron. In our tests an imbalance of under 0.2 electron followed the gradient poorly.", "At Ba, Sr and Zn, a coarser mesh of k-points may change the gradient by up to a quarter, or by 0.04 × 10²¹ V/m² where it is small.", "The remaining notes are on the crystal's structure and ground state.", "The magnetic order is undecided, since no order with opposed spins was tried. DFT often gives a metal weak moments that the real one lacks, so this one's may not be real."]}, "run_times": {"this_property": ["r²SCAN+rVV10 single point with electric field gradients, 2 runs (7 atoms, spin-polarised): 47 s (784 k-points) and 78 s (2,000 k-points) on 16 vCPUs (AMD EPYC).", "r²SCAN+rVV10 single point (7 atoms, 432 k-points, spin-polarised): 34 s on 16 vCPUs (AMD EPYC).", "Together these used 42 vCPU-minutes."]}}